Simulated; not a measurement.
{"formula": "Cs3TbF6", "space_group": "Fm-3m", "property": "infrared spectrum", "method": {"name": "r²SCAN, from the harmonic vibrations at Γ and the Born charges", "program": "our DFT code", "known_error": "In our tests of r²SCAN on 200 measured infrared and Raman lines of 41 crystals, half of the frequencies were within 1.6% and nine in ten within 7%, soft ones worst, but no intensity was compared with a measurement; none of those tests used our PAW files with 4f in the core."}, "notes": ["By symmetry, the optical modes are A1g + Eg + 2T2g, seen in Raman spectra alone; 4T1u, seen in infrared spectra alone; and T1g + T2u, seen in neither.", "Only a few kinds of bond are examined in naming a mode's motion, so it may also stretch others.", "The lines are at their harmonic, transverse frequencies, and a negative one is imaginary. Stability away from Γ wasn't calculated. Intensities are areas, averaged over directions and for a mole of the formula as it's written. A relative one has the largest as 100, and is null where symmetry forbids the line. Only the main shares of the kinetic energy are given.", "The remaining notes are on the crystal's structure and ground state.", "A real form can lie above another if it is made at high pressure or temperature. DFT can also misrank two forms, as r²SCAN puts rutile above anatase, and hcp Co above bcc.", "Tb is calculated as trivalent, with its 4f electrons held in the core, so their moment and levels are left out. Its PAW file is pslibrary's, regenerated with an added f projector that was set by agreement with VASP.", "Tb's filled 4f level can really lie above the anions' bands, and narrow the gap greatly.", "The gap in r²SCAN is usually too narrow, unless a real 4f level lies inside it."], "caution": "Some of these results are doubtful; see the notes after them.", "values": {"infrared_active_lines": 4, "strongest_line_cm-1": null, "as_calculated_for_the_unstable_structure": {"strongest_line_cm-1": 388, "its_intensity_km_per_mol": 1317, "total_intensity_km_per_mol": 1977, "highest_polar_longitudinal_frequency_cm-1": 445, "lines": [{"frequency_cm-1": -88, "symmetry": "T1g", "relative_intensity": null, "raman_active": false, "kinetic_energy": "F 100%", "motion": "turns TbF₆ groups"}, {"frequency_cm-1": -36, "symmetry": "T1u", "relative_intensity": 29, "raman_active": false, "kinetic_energy": "Cs 50%, F 40%"}, {"frequency_cm-1": -17, "symmetry": "T2u", "relative_intensity": null, "raman_active": false, "kinetic_energy": "F 100%", "motion": "bends TbF₆ groups"}, {"frequency_cm-1": -12, "symmetry": "T2g", "relative_intensity": null, "raman_active": true, "kinetic_energy": "Cs 95%"}, {"frequency_cm-1": 83, "symmetry": "T1u", "relative_intensity": 12, "raman_active": false, "kinetic_energy": "Cs 75%, F 25%"}, {"frequency_cm-1": 147, "symmetry": "T1u", "relative_intensity": 9, "raman_active": false, "kinetic_energy": "Tb 53%, F 32%, Cs 15%", "motion": "bends TbF₆ groups"}, {"frequency_cm-1": 161, "symmetry": "T2g", "relative_intensity": null, "raman_active": true, "kinetic_energy": "F 95%", "motion": "bends TbF₆ groups"}, {"frequency_cm-1": 388, "symmetry": "T1u", "relative_intensity": 100, "raman_active": false, "kinetic_energy": "F 86%", "motion": "stretches Tb–F antisymmetrically"}, {"frequency_cm-1": 409, "symmetry": "Eg", "relative_intensity": null, "raman_active": true, "kinetic_energy": "F 100%", "motion": "stretches Tb–F antisymmetrically"}, {"frequency_cm-1": 500, "symmetry": "A1g", "relative_intensity": null, "raman_active": true, "kinetic_energy": "F 100%", "motion": "stretches Tb–F symmetrically"}]}}, "structure": {"cell": {"a": 9.96}, "sites": [["Cs", "4a", 0, 0, 0], ["Cs", "8c", 0.25, 0.25, 0.25], ["Tb", "4b", 0.5, 0.5, 0.5], ["F", "24e", 0.2812, 0, 0]], "relaxed_in": "r²SCAN", "starting_structure": "a calculated one from the Materials Project"}, "ground_state": {"method": "r²SCAN", "program": "our DFT code", "energy_above_hull_meV_per_atom": 38, "magnetic_order_without_4f_moments": "none"}, "notes_on_the_results": {"notes": ["No line or strength counts as a value, since the structure is unstable.", "The Born charges, as means over directions and each element's atoms, are 1.30 for Cs, 3.54 for Tb and −1.24 for F. A line's dipole needn't follow from the mean Born charges, since their principal values run from −1.91 to −0.91 for F.", "An imaginary frequency means that in r²SCAN the crystal would distort along that vibration. Moving the atoms along the vibration at 88i cm⁻¹ would lower the space group to I4/m, R-3 or C2/m, or further, depending on how its components are combined.", "The remaining notes are on the crystal's structure and ground state.", "The crystal lies 38 meV per atom above another structure of this formula, one from OQMD in space group P2_1/c."]}, "run_times": {"this_property": ["Our DFT code, r²SCAN DFPT Γ-point phonons, permittivity and Born charges with their ground state (10 atoms, 4×4×4 k-mesh): 1.7 min on 16 vCPUs (AMD EPYC)."]}}